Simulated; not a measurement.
{"material": "amorphous SiO₂/largely crystalline HfO₂ with an oxide layer of 50% Ba and 50% Po", "family": "dipole layers between amorphous silica and largely crystalline hafnia", "design": {"dopant": "Ba", "codopant": "Po", "share": 50}, "added_cations_1e14_per_cm2": {"Ba": 3.63, "Po": 3.63}, "method": "Learned potentials made this structure. NEP89 quenched the two films, and PET-MAD relaxed them, and then, with every mass set to 25 u, melted the middle of the stack at 5000 K, held it at 3200 K for 4.5 ps, cooled it to 1400 K in 9 ps and then to 100 K, and relaxed it. r²SCAN at 500 eV (PAW, Γ point, dipole correction) then relaxed it for up to 12 steps, towards 0.12 eV/Å. Atoms tagged 0 stayed where the potentials put them, and those tagged 2 moved as one body. The undoped stacks' and crystalline oxides' values were calculated beforehand in the DFT code, with the same PAW files. A threshold shift is the vacuum step of a blank, which is the same stack with a layer of HfO₂, less this stack's.", "check_against_measurements": "This method missed its check: for six elements, differences between mean shifts were 0.32 V off, where 0.25 was allowed and predicting no change gives 0.44. That supports a large change's direction, and not its size. The other quantities are unchecked. No measured shift was compared for Ba. No measured shift was compared for Po.", "limits": "There is no silicon channel, gate metal or fixed charge, and the layer was put at the interface by hand. The potentials have no explicit long-range electrostatics. PET-MAD's energies favour large dipoles more than r²SCAN's do, so it probably exaggerates differences between layers. The slab's free faces can set its gap. The melt's height is fixed by an assumed volume for each oxide, which the added thickness mostly repeats.", "note": "This is one small glass. Its step scatters from glass to glass by 0.6 to 1.2 V, depending on the layer, so only the mean of many is a prediction. A state's shares are as the DFT code divides it among the atoms, and another division would give other shares.", "zero_of_the_shifts": "The blank only adds HfO₂ to HfO₂, which should shift nothing, yet its vacuum step lies 0.26 ± 0.05 V from that of the stack with no layer, for an unknown cause. So the zero of these shifts is unsure by about that much, and those from the blank were mostly more negative than the measured ones.", "threshold_shift_of_all_cells_V": {"mean": -1.152, "standard_error": 0.073, "cells": 127, "mean_from_the_stack_with_no_layer": -0.888}, "r2SCAN": {"vacuum_step_hafnia_less_silica_eV": -1.656, "slab_gap_eV": 2.845, "highest_filled_state_shares": {"O": 0.94, "Si": 0.05, "Hf": 0.0, "Ba": 0.01, "Po": 0.0}, "lowest_empty_state_shares": {"O": 0.46, "Si": 0.01, "Hf": 0.04, "Ba": 0.01, "Po": 0.48}, "threshold_shift_V": 0.602, "largest_force_left_eV_per_angstrom": 0.106, "dopants": {"Ba": {"effective_coordination_number": 5.3, "oxygen_bond_angstrom": 2.707, "share_of_its_oxygens_on_Si": 0.37, "share_of_its_oxygens_on_Hf": 0.47}, "Po": {"effective_coordination_number": 3.61, "oxygen_bond_angstrom": 2.086, "share_of_its_oxygens_on_Si": 0.23, "share_of_its_oxygens_on_Hf": 0.38}}, "Si_O_Si_bridges": 44, "oxygens_on_one_Si": 8, "O_O_bonds": 0}, "structure_from_the_learned_potentials": {"cell_angstrom": [10.5, 10.5, 30.0], "elements": "O Si O O O Si Si Si Si O O Si O O Si O O Si O O O Si O O O O O Si Si Si O O O O O Si O Si O Si O O O Si Si O O O Si Si O O Si O Si O O O O O O Si O O Si O O O O O O Si Hf O O Hf O Hf O Hf O O Hf O Hf O O O O O Hf Hf Hf O O Hf O O O Hf O Hf O Hf O O O O Hf Hf Hf Hf O Hf O O O Hf O O O O O Hf O Hf O O O O Hf O O O O Hf O O O O O Hf O O O O O Ba O Ba Po Po O O Po O O O Po O Ba O O Ba", "tags": "00010110100001111010110111100011010001011100000110011110100001100101011122221121112222111111222122112222111122111222211221212211111221112122221111111111111111111111", "positions_angstrom": [[9.705, 2.914, 5.466], [5.353, 4.503, 6.877], [2.316, 9.972, 5.991], [6.237, 3.408, 10.685], [0.91, 6.389, 7.807], [9.05, 6.072, 12.27], [4.079, 1.534, 13.822], [0.956, 6.766, 6.208], [2.402, 8.476, 11.03], [6.154, 0.969, 8.073], [7.594, 1.298, 5.904], [10.492, 2.656, 8.617], [0.578, 3.699, 7.521], [7.42, 8.643, 10.183], [4.76, 2.721, 10.995], [1.577, 7.439, 10.069], [2.219, 9.969, 10.318], [9.18, 1.547, 6.243], [5.45, 10.23, 10.301], [6.654, 5.392, 6.498], [2.313, 5.398, 12.774], [0.194, 8.578, 13.3], [1.204, 1.643, 8.995], [9.691, 9.842, 12.92], [7.687, 5.732, 13.07], [4.631, 1.809, 12.307], [9.821, 4.602, 12.262], [7.882, 5.614, 7.503], [3.874, 9.891, 6.528], [2.011, 6.292, 8.993], [8.888, 6.56, 10.732], [6.388, 6.137, 10.219], [5.508, 2.968, 6.36], [3.939, 4.075, 11.281], [10.183, 0.298, 5.893], [0.75, 9.684, 6.456], [4.953, 0.424, 5.825], [7.66, 7.129, 9.805], [9.308, 1.839, 7.841], [2.401, 4.526, 11.429], [10.164, 0.03, 10.365], [6.853, 7.757, 15.784], [0.666, 5.363, 5.384], [6.073, 1.426, 6.507], [3.725, 6.947, 6.69], [9.153, 5.271, 6.659], [5.13, 4.514, 8.498], [2.008, 4.953, 9.896], [10.314, 3.251, 11.503], [10.303, 4.247, 6.2], [4.221, 5.457, 6.233], [9.909, 3.33, 9.954], [1.018, 0.068, 9.434], [7.747, 0.363, 11.494], [6.321, 4.618, 9.603], [3.804, 10.355, 8.092], [9.694, 1.922, 12.201], [2.442, 7.147, 5.754], [4.506, 8.368, 6.453], [0.769, 9.697, 8.09], [0.193, 8.203, 5.991], [6.648, 9.64, 11.216], [6.328, 8.989, 12.62], [7.91, 7.113, 8.154], [4.909, 0.551, 9.042], [3.84, 7.991, 11.389], [7.689, 4.542, 8.724], [4.278, 1.912, 9.691], [3.37, 6.848, 8.286], [8.056, 2.098, 15.685], [1.504, 8.619, 12.411], [9.345, 0.388, 11.696], [0.88, 6.629, 24.177], [0.872, 2.627, 22.609], [0.88, 5.152, 22.793], [4.378, 1.375, 24.189], [9.364, 1.67, 19.939], [2.58, 10.092, 19.056], [2.63, 5.479, 24.609], [0.76, 2.737, 20.438], [1.224, 0.886, 19.79], [2.065, 5.06, 16.087], [6.127, 4.039, 23.083], [6.13, 0.227, 24.616], [0.876, 1.372, 24.189], [7.876, 10.406, 22.795], [1.008, 3.609, 18.643], [2.607, 6.45, 20.288], [7.287, 6.978, 18.557], [2.544, 10.362, 17.084], [2.466, 9.572, 15.33], [4.504, 2.676, 20.437], [7.878, 6.628, 24.18], [4.374, 7.876, 22.602], [0.878, 10.407, 22.788], [5.385, 8.053, 16.966], [2.627, 2.669, 24.563], [7.873, 2.629, 22.604], [0.803, 8.963, 18.896], [9.811, 10.351, 19.257], [6.13, 7.918, 24.557], [7.877, 1.377, 24.187], [4.379, 10.404, 22.8], [2.628, 4.037, 23.087], [2.647, 9.017, 20.92], [5.953, 10.03, 17.308], [4.084, 0.928, 19.509], [9.683, 0.488, 17.334], [6.128, 9.29, 23.085], [9.627, 9.293, 23.073], [5.969, 10.286, 19.28], [6.104, 5.348, 19.094], [4.339, 8.836, 18.919], [4.378, 6.623, 24.184], [2.622, 7.921, 24.554], [9.62, 2.673, 24.565], [7.874, 7.878, 22.594], [0.728, 7.527, 20.351], [7.928, 9.534, 19.204], [9.629, 5.484, 24.607], [4.377, 5.152, 22.794], [9.461, 6.672, 20.357], [9.628, 7.924, 24.544], [4.236, 7.615, 20.546], [4.374, 2.625, 22.604], [2.626, 9.29, 23.079], [6.116, 3.938, 20.97], [9.677, 3.907, 21.015], [4.732, 6.379, 18.014], [6.016, 9.103, 20.947], [7.842, 7.798, 20.389], [9.629, 0.229, 24.605], [6.128, 5.477, 24.608], [9.71, 9.119, 20.97], [4.6, 3.846, 18.86], [7.926, 3.01, 20.394], [2.623, 0.227, 24.608], [5.993, 6.556, 20.691], [7.877, 5.156, 22.792], [0.88, 7.878, 22.591], [6.125, 2.67, 24.558], [9.626, 4.041, 23.088], [6.466, 1.614, 19.91], [7.618, 4.036, 18.713], [6.342, 4.486, 15.336], [9.862, 7.182, 13.146], [3.408, 2.937, 14.462], [9.11, 6.741, 16.703], [0.656, 8.754, 14.853], [7.365, 10.074, 14.728], [2.31, 5.194, 18.262], [9.705, 2.49, 16.859], [2.954, 0.371, 13.946], [3.934, 8.282, 15.573], [7.793, 3.815, 14.215], [0.754, 2.208, 15.578], [5.356, 1.175, 14.695], [2.645, 3.443, 20.916], [1.568, 3.92, 14.507], [0.78, 6.462, 18.395], [5.03, 6.794, 13.146], [9.408, 4.444, 15.336], [1.43, 3.203, 11.719], [5.473, 2.494, 16.773]]}, "structure_after_r2SCAN": {"cell_angstrom": [10.5, 10.5, 30.0], "elements": "O Si O O O Si Si Si Si O O Si O O Si O O Si O O O Si O O O O O Si Si Si O O O O O Si O Si O Si O O O Si Si O O O Si Si O O Si O Si O O O O O O Si O O Si O O O O O O Si Hf O O Hf O Hf O Hf O O Hf O Hf O O O O O Hf Hf Hf O O Hf O O O Hf O Hf O Hf O O O O Hf Hf Hf Hf O Hf O O O Hf O O O O O Hf O Hf O O O O Hf O O O O Hf O O O O O Hf O O O O O Ba O Ba Po Po O O Po O O O Po O Ba O O Ba", "tags": "00010110100001111010110111100011010001011100000110011110100001100101011122221121112222111111222122112222111122111222211221212211111221112122221111111111111111111111", "positions_angstrom": [[9.705, 2.914, 5.466], [5.353, 4.503, 6.877], [2.316, 9.972, 5.991], [6.237, 3.439, 10.686], [0.91, 6.389, 7.807], [9.024, 6.069, 12.203], [4.041, 1.578, 13.732], [0.956, 6.766, 6.208], [2.376, 8.487, 11.048], [6.154, 0.969, 8.073], [7.594, 1.298, 5.904], [10.492, 2.656, 8.617], [0.578, 3.699, 7.521], [7.421, 8.654, 10.207], [4.755, 2.75, 10.94], [1.582, 7.422, 10.089], [2.187, 9.972, 10.327], [9.18, 1.547, 6.243], [5.409, 10.212, 10.296], [6.654, 5.392, 6.498], [2.287, 5.423, 12.722], [0.093, 8.589, 13.234], [1.204, 1.643, 8.995], [9.577, 9.815, 12.805], [7.631, 5.769, 12.96], [4.612, 1.827, 12.232], [9.79, 4.597, 12.23], [7.882, 5.614, 7.503], [3.874, 9.891, 6.528], [2.011, 6.292, 8.993], [8.9, 6.556, 10.668], [6.38, 6.162, 10.197], [5.508, 2.968, 6.36], [3.925, 4.094, 11.242], [10.183, 0.298, 5.893], [0.75, 9.684, 6.456], [4.953, 0.424, 5.825], [7.653, 7.149, 9.788], [9.308, 1.839, 7.841], [2.392, 4.537, 11.388], [10.122, 0.053, 10.311], [6.488, 7.79, 15.631], [0.666, 5.363, 5.384], [6.073, 1.426, 6.507], [3.725, 6.947, 6.69], [9.153, 5.271, 6.659], [5.13, 4.514, 8.498], [1.985, 4.937, 9.861], [10.304, 3.249, 11.483], [10.303, 4.247, 6.2], [4.221, 5.457, 6.233], [9.9, 3.339, 9.941], [1.003, 0.071, 9.425], [7.694, 0.44, 11.406], [6.322, 4.642, 9.594], [3.804, 10.355, 8.092], [9.683, 1.92, 12.174], [2.442, 7.147, 5.754], [4.506, 8.368, 6.453], [0.769, 9.697, 8.09], [0.193, 8.203, 5.991], [6.63, 9.675, 11.203], [6.33, 9.064, 12.626], [7.91, 7.113, 8.154], [4.909, 0.551, 9.042], [3.813, 8.025, 11.429], [7.689, 4.542, 8.724], [4.282, 1.932, 9.644], [3.37, 6.848, 8.286], [7.899, 2.169, 15.485], [1.456, 8.65, 12.42], [9.286, 0.413, 11.626], [0.478, 6.86, 23.918], [0.47, 2.858, 22.35], [0.478, 5.384, 22.534], [3.976, 1.606, 23.93], [8.961, 1.957, 19.499], [2.196, 10.328, 18.836], [2.228, 5.71, 24.35], [0.362, 2.963, 20.173], [0.805, 1.101, 19.587], [2.081, 5.04, 16.014], [5.726, 4.27, 22.824], [5.728, 0.458, 24.356], [0.474, 1.603, 23.93], [7.474, 10.637, 22.536], [0.626, 3.822, 18.393], [2.168, 6.672, 20.169], [6.683, 7.302, 18.336], [2.242, 10.572, 16.879], [2.259, 9.669, 15.181], [4.1, 2.906, 20.192], [7.477, 6.859, 23.921], [3.973, 8.107, 22.342], [0.476, 10.638, 22.528], [5.12, 8.212, 16.905], [2.225, 2.9, 24.304], [7.471, 2.86, 22.344], [0.444, 9.179, 18.679], [9.44, 10.559, 19.016], [5.729, 8.15, 24.298], [7.476, 1.608, 23.928], [3.977, 10.635, 22.541], [2.226, 4.268, 22.828], [2.269, 9.245, 20.671], [5.668, 10.174, 17.107], [3.689, 1.183, 19.288], [9.435, 0.518, 17.058], [5.726, 9.521, 22.826], [9.225, 9.524, 22.814], [5.572, 10.533, 19.062], [5.663, 5.574, 19.006], [3.96, 9.141, 18.706], [3.977, 6.854, 23.925], [2.22, 8.152, 24.295], [9.219, 2.904, 24.306], [7.472, 8.109, 22.335], [0.327, 7.731, 20.086], [7.537, 9.807, 19.014], [9.227, 5.715, 24.348], [3.976, 5.383, 22.535], [9.014, 6.917, 19.938], [9.227, 8.155, 24.285], [3.823, 7.827, 20.266], [3.973, 2.856, 22.345], [2.225, 9.521, 22.82], [5.72, 4.174, 20.716], [9.282, 4.128, 20.757], [4.171, 6.7, 18.176], [5.62, 9.356, 20.707], [7.429, 8.072, 20.174], [9.228, 0.46, 24.346], [5.726, 5.708, 24.349], [9.31, 9.314, 20.724], [4.24, 4.068, 18.608], [7.554, 3.25, 20.116], [2.222, 0.458, 24.349], [5.63, 6.794, 20.578], [7.476, 5.387, 22.533], [0.478, 8.109, 22.332], [5.723, 2.901, 24.299], [9.224, 4.272, 22.829], [6.073, 1.894, 19.602], [7.252, 4.399, 18.501], [6.277, 4.622, 15.214], [9.841, 7.158, 13.081], [3.357, 2.992, 14.353], [8.616, 6.52, 16.756], [0.464, 8.832, 14.792], [7.317, 10.12, 14.744], [1.998, 5.387, 18.14], [9.58, 2.513, 16.586], [2.908, 0.432, 13.828], [3.641, 8.333, 15.528], [7.639, 3.86, 14.051], [0.596, 2.233, 15.306], [5.325, 1.274, 14.613], [2.25, 3.702, 20.632], [1.548, 3.984, 14.395], [0.476, 6.663, 18.138], [5.022, 6.925, 13.252], [9.246, 4.465, 15.16], [1.418, 3.217, 11.707], [5.314, 2.674, 16.617]]}, "run_times": ["melt and quench of 2 cells with the learned potential PET-MAD, 64 runs (164 atoms): 2,503 to 6,316 s each on 4 vCPUs (AMD EPYC, Intel Xeon).", "r²SCAN relaxation, 127 runs (164 atoms): 469 to 2,619 s each on 16 vCPUs (AMD EPYC, Intel Xeon).", "HSE06 single point, 4 runs (164 atoms): 750 to 1,124 s each on 16 vCPUs (AMD EPYC, Intel Xeon)."]}